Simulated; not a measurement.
{"formula": "Y5RhPt2", "space_group": "Pbam", "property": "optical response and colour of a metal", "method": {"name": "r²SCAN", "program": "dft", "known_error": "In our tests on 21 metals, its reflectance near 633 nm missed the measured one by 4 percentage points in the median, but by 19 to 28 in copper, TiN and AuAl₂, and in an earlier test by 38 in VN."}, "notes": ["The spectrum is that of independent particles, without local fields or spin–orbit coupling. The free electrons' damping isn't calculated, but taken as 0.1 eV. The transitions between bands are smeared by 0.1 eV, and their lifetimes, which would smooth peaks and dips, are left out.", "A reflectance is a flat surface's at normal incidence, and the colour is that of its mirror reflection in daylight. They and ε are means over polarisations. The film is free-standing and has that mean ε, and the sunlight is AM1.5G. The sphere is far smaller than the wavelength, and a value for a range is a mean over photon energy. The dip is the lowest clear local minimum from 390 to 750 nm, and its place is only rough.", "The lowest plasmon is taken as the first energy at which ε₁ rises through zero with an ε₂ under 2, or under 5 if that zero is sharp. The strongest peak of energy loss can lie far higher. Over 8 eV ε₁ often grazes zero, so the plasmon can be many eV wide, and another zero could have counted. Its energy hasn't been tested against measurement."], "values": {"unscreened_plasma_energy_of_free_electrons_eV": 2.46, "least_unscreened_plasma_energy_over_polarisations_eV": 2.16, "polarisation_of_plasmon_and_onset": "along c", "lowest_plasmon_eV": 11.94, "interband_onset_eV": null, "reflectance_percent": {"450 nm": 33, "550 nm": 53, "633 nm": 56, "650 nm": 56}, "permittivity_at_633_nm": {"ε1": -4.0, "ε2": 16}, "dip_in_reflectance": {"wavelength_nm": 440, "reflectance_percent": 31}, "interband_ε2": {"0.5 eV": 77, "0.75 eV": 50, "1 eV": 36, "1.25 eV": 25, "1.5 eV": 24, "2 eV": 16, "3 eV": 8.9, "5 eV": 7.6}, "plasmonic_quality_−ε1/ε2_at_633_nm": 0.25, "colour_CIELAB": {"L*": 77, "a*": -3, "b*": 19, "C*": 19}, "sunlight_absorbed_by_an_opaque_piece_percent": 44, "daylight_through_a_10_nm_film_percent": 35, "width_of_hyperbolic_range_eV": 0.0, "absorption_of_a_small_sphere_in_water_um2_per_um3": {"400 to 700 nm": 22, "700 to 1350 nm": 5.8}, "mean_interband_ε2_from_800_to_2500_nm": 39}, "structure": {"cell": {"a": 7.759, "b": 12.013, "c": 4.221}, "sites": [["Y", "2a", 0, 0, 0], ["Y", "4g", 0.1651, 0.2995, 0], ["Y", "4h", 0.1749, 0.5926, 0.5], ["Rh", "2c", 0, 0.5, 0], ["Pt", "4h", 0.0376, 0.8261, 0.5]], "relaxed_in": "r²SCAN", "starting_structure": "a calculated one from the Alexandria database"}, "ground_state": {"method": "r²SCAN", "program": "dft", "energy_above_hull_meV_per_atom": 30, "magnetic_order": "none"}, "notes_on_the_results": {"notes": ["The free electrons' plasma energy is 2.46 eV (2.2 along a, 2.2 along b and 2.9 along c). The plasmon is given for light polarised along c, where the crystal conducts best. That polarisation's ε₁ first rises through zero at 2.72 eV, but with an ε₂ of 5.6 that is too damped to count as a plasmon. The lowest zero that is sharp, or has little loss, is the plasmon at 11.94 eV.", "Up to 8 eV, the mean ε₂ of the transitions between bands has a local peak of 12 at 3.5 eV. For light polarised along c, the ε₂ of the transitions between bands is already over 1 at 0.3 eV, the lowest energy that is looked at, so no onset is given. A clear window, in which it stays under 1 just above the plasmon, is looked for only where the plasmon lies under 5 eV.", "At 633 nm, depending on the polarisation, it reflects 55% along a, 57% along b and 57% along c, a contrast of 2 points.", "Between 0.5 and 5 eV, a small sphere of it in water absorbs with its most prominent peak at 2.64 eV, where its cross-section for each volume is 32 μm² per μm³ and ε is −1.0 + 6.0i for the polarisation that absorbs most. By 5 eV that cross-section has risen further, to 70. The sphere's plasmon needs ε₁ near −3.5 and a small ε₂.", "From 3.44 eV to 4.26 eV, ε₁ is negative for one polarisation and positive for another, and that is the widest of several such stretches. But to count as hyperbolic it has to be larger in size than ε₂ in both, and no such range is 0.05 eV wide. Within that stretch it comes nearest at 3.88 eV, where ε is −0.58 + 10i along a, −1.5 + 14i along b and 1.1 + 11i along c."]}, "run_times": {"this_property": ["r²SCAN single point with independent-particle optics (16 atoms, 162 k-points, 299 bands, k·p interpolation between the k-points): 96 s on 16 vCPUs (AMD EPYC)."]}}